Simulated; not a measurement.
{"formula": "HfTaSn", "space_group": "I4/mmm", "property": "surface energy and work function", "of": {"face": "(1 0 1)", "terminations": ["Hf, with Ta at 0.66 Å beneath it as cut", "Sn, with Ta at 0.55 Å beneath it as cut"]}, "method": {"name": "r²SCAN on a slab", "program": "dft", "known_error": "In our r²SCAN tests, work functions were 0.2 eV too low on average and up to 0.7 (37 faces of 16 crystals), and five elements' mean surface energies within 21% of measurement; compounds' are untested."}, "notes": ["The surface stress is rough: in our test on one face of a metal, it went from 0.8 to 1.9 N/m with the mesh and the thickness.", "The slab's two sides differ, so its energy and stress are their means, and any pair of numbers is in the order of the terminations.", "The slab is bare and stoichiometric. A learned potential (PET-OMat) chose its cut and starting positions, from which r²SCAN relaxed it, with its middle held. A reconstruction may have been missed, and no other thickness was tried.", "The values leave out spin–orbit coupling."], "structure": {"cell": {"a": 4.055, "c": 15.171}, "sites": [["Hf", "4e", 0, 0, 0.1679], ["Ta", "4c", 0, 0.5, 0], ["Sn", "4e", 0, 0, 0.3604]], "relaxed_in": "r²SCAN", "starting_structure": "a calculated one from the Alexandria database", "slab": {"atoms": 24, "thickness_A": 15.7, "surface_cell": {"a": 4.06, "b": 8.11, "gamma": 104.5}}}, "values": {"mean_surface_energy_J_per_m2": 2.24, "work_function_eV": [3.93, 4.68], "mean_tensile_surface_stress_averaged_over_directions_N_per_m": 1.8, "outer_atoms_move_out_from_slab_middle_A": [{"Hf": 0.02}, {"Sn": 0.04}]}, "ground_state": {"method": "r²SCAN", "program": "dft", "energy_above_hull_meV_per_atom": 11, "magnetic_order": "none"}, "notes_on_the_results": {"notes": ["The cut breaks 15.7 Hf–Sn (2.90 to 2.92 Å), 6.3 Hf–Hf (3.80 Å), 6.3 Hf–Ta (3.26 Å), 6.3 Ta–Sn (2.93 Å) and 6.3 Ta–Ta (2.87 Å) bonds per nm², for the two new faces together.", "Another cut of this face gives 2.2 J/m², as the mean of its two sides.", "Another cut of this face gives 2.19 J/m²."]}, "run_times": {"this_property": ["The learned potential PET-OMat, first guess at the structure, which DFT may not use (6 atoms): 9 s on 4 vCPUs (AMD EPYC).", "The learned potential PET-OMat, screening and relaxations of candidate slabs, 3 runs (at most 112 atoms): from 42 s (1 face) to 3.0 min (12 faces) on 16 vCPUs, summing to 4.5 min.", "r²SCAN relaxation in a fixed cell, 6 runs (cell with vacuum): from 12 s (12 atoms, 81 k-points, 5 steps) to 3.8 min (48 atoms, 25 k-points, 6 steps) on 16 vCPUs, summing to 13 min.", "r²SCAN single point, 4 runs: from 53 s (12 atoms, 196 k-points, cell with vacuum) to 2.4 min (6 atoms, 1,666 k-points) on 4 vCPUs (Intel Xeon), summing to 6.7 min.", "r²SCAN single point, 6 runs: from 99 s (12 atoms, 833 k-points) to 5.3 min (48 atoms, 49 k-points, cell with vacuum) on 16 vCPUs (Intel Xeon), summing to 18 min.", "Together these used 10 vCPU-hours.", "These runs were for 6 cuts of its faces together."]}}